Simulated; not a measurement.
{"step": "Co(tmeda)Cl2* + Si* → Co(tmeda)Cl* + SiCl*", "abbreviations": {"tmeda": "tetramethylethylenediamine, C6H16N2"}, "face": "CoSi(100)", "about": "Part of a network of reactions for the thermal atomic layer deposition of CoSi on itself. The slab was cut from the crystal at rev-vdW-DF2's lattice (a = 4.419 Å), and is 7.5 Å thick, with its lowest 50% of atoms held and Co and Si outermost. In rev-vdW-DF2 it had the lowest surface energy, by only 1 to 3%, of 29 endings of 6 low-index faces that aren't polar, each in its smallest cell, at chemical potentials midway between those of the film's equilibria with its two neighbouring solids. In rev-vdW-DF2's tests of this slab with Cl, CO and an adatom, a finer k-mesh than the energies' moved an energy of adsorption by up to 0.008 eV (0.5%), a wider cell (where the site was the same) by 0.005 eV (0.3%), and more held layers by 0.01 eV (0.7%), where the percentages are of those energies' mean size. The clean slab has no moment in rev-vdW-DF2, but r²SCAN+rVV10 has a magnetic state that is 20 meV an atom lower, which isn't used.", "method": "Plane-wave PAW DFT in our DFT code. rev-vdW-DF2 made the structures and vibrations, from starts that learned potentials proposed, and r²SCAN+rVV10, optB88-vdW and RPBE are single points on those structures. optB88-vdW is close kin to rev-vdW-DF2, so their agreement shows little, and RPBE has no dispersion, so it binds large fragments too weakly. A star marks what is adsorbed. Each fragment is alone in its cell on a clean face, where a film that grows is crowded and rough. Energies are electronic, with no zero-point energy unless they say so. The slab is Co64Si64, with its lowest 64 atoms held, in a cell of 1.56 nm² by 25 Å, with a dipole correction. Its k-mesh is 2×2 shifted for structures and 2×2 shifted for energies, which are extrapolated from a Gaussian smearing of 0.2 eV. Each energy had a search for lower electronic states. rev-vdW-DF2's also tested for a magnet, and the other methods have spin only where it found one. Wavenumbers are with the slab held still, so by the reduced mass the stretch of a bond to one of its atoms is too low, by up to about half where that atom is much the lighter. Reactants and products are each at their lowest found, and apart, from runs that aren't among those timed here. For a metal complex that any cycle doses, a whole silane, H2, O2, O3 and N2O, that is only among the forms in which it lands from the gas. Atoms count as bonded within 1.22 times the sum of their covalent radii plus 0.1 Å, and hollows of different stacking aren't told apart.", "search": "The learned potential PET-MAD began 18 scans and 40 guesses with the bonds half made, and refined the lowest, which it also tried at 24 other places. Another learned potential climbed from 32 copies of the lowest tops. A second search began from a low pose of Co(tmeda)Cl2* that DFT had relaxed. DFT tried 3 of the lowest paths, and a lower one may exist. Moves between sites and conformers are taken to be faster than the step. One calculator jumped between all these structures, which is the likely cause of any warning on its trajectory's energy.", "known_errors": ["Against 15 barriers of small molecules on Ru, Rh, Ir and NiAl, derived from measurements (three are those of functionals that match molecular beams, one of them RPBE), the mean absolute error was 0.41 eV (46% of the mean size) in rev-vdW-DF2, 0.50 (55%) in r²SCAN+rVV10, 0.35 (39%) in optB88-vdW and 0.16 (18%) in RPBE. On average rev-vdW-DF2 put the 7 from the gas 0.56 eV (77%) too low, the 5 splittings on the surface 0.29 eV (31%) too low and the 3 recombinations 0.28 eV (22%) too high. In rev-vdW-DF2, 29 differences between them of over 0.2 eV (0.87 on average) were 58% off, and 86% had the right sign. So rev-vdW-DF2 missed our pass mark (0.2 eV and 25%, with differences under 50% off and 85% right in sign). RPBE met it. Trends between faces are barely tested. No measured case had a halogen, a precursor or a large ligand, or was on Mo or a silicide.", "In all 26 whole reactions that were checked against tabulated enthalpies (of metal halides, carbonyls and RuO₄), all four methods put the way from the gaseous precursor to the film too far uphill, by a mean 1.6 to 1.9 eV a molecule (47% to 57% of the mean size). Their spread doesn't show this error, and how it's shared among the steps is unknown.", "A random 162 steps were searched again on PET-MAD alone, about three times as hard and from another seed. In rev-vdW-DF2 its top was over 0.1 eV lower (about 14% of a typical barrier) in 24, and that much higher in 11. Only 10 of the lower ones were converged saddles that lead to the products, and those were at most 0.5 eV lower.", "As a test of the program alone, VASP made r²SCAN+rVV10 single points on the same structures for 1099 steps of smaller fragments without spin. Its barriers differed from our DFT code's by a mean 0.004 eV (0.6% of their mean size), and by at most 0.03."], "outcome": "The top is a saddle that was converged on DFT's forces, with a negative curvature along its mode. DFT relaxations from its two sides gave the structures before and after it. Those could stop at 0.05 eV/Å, so either may be a shelf and no true minimum.", "top_above_the_reactants_eV": {"rev-vdW-DF2": 0.37, "r²SCAN+rVV10": 0.43, "optB88-vdW": 0.37, "RPBE": 0.3, "range": "0.13 eV, 35% of their mean size (0.06 eV without RPBE)"}, "reaction_energy_eV": {"rev-vdW-DF2": 0.19, "r²SCAN+rVV10": 0.28, "optB88-vdW": 0.22, "RPBE": 0.1, "range": "0.18 eV, 91% of their mean size (0.09 eV without RPBE)", "signs": "agree"}, "rates": {"about": "By transition-state theory, at kT/h over the highest in free energy of the top and the two sides, with no tunnelling, diffusion or count of equivalent paths. Where two fragments meet, a constant is per site, and is to be multiplied by both coverages. The adsorbate's atoms vibrate harmonically on a rigid slab, with imaginary modes and those under 50 cm⁻¹ raised to that, which understates the entropy of what is loosely bound.", "°C": [200, 300, 400], "forward": {"rev-vdW-DF2_zero_point_change_to_the_top_eV": 0.0, "rev-vdW-DF2_prefactor_over_the_top_at_300_°C_per_s": "6.1e+12", "log10_rate_constant_per_s": {"rev-vdW-DF2": [8.8, 9.5, 10.0], "r²SCAN+rVV10": [8.2, 9.0, 9.6], "optB88-vdW": [8.8, 9.5, 10.0], "RPBE": [9.6, 10.2, 10.6], "range": [1.4, 1.2, 1.0], "range_without_RPBE": [0.6, 0.5, 0.4]}}, "backward": {"rev-vdW-DF2_zero_point_change_to_the_top_eV": 0.01, "rev-vdW-DF2_prefactor_over_the_top_at_300_°C_per_s": "3.3e+12", "log10_rate_constant_per_s": {"rev-vdW-DF2": [10.5, 10.9, 11.1], "r²SCAN+rVV10": [10.9, 11.2, 11.4], "optB88-vdW": [10.8, 11.1, 11.3], "RPBE": [10.3, 10.7, 11.0], "range": [0.6, 0.5, 0.4], "range_without_RPBE": [0.4, 0.3, 0.3]}}}, "in_rev-vdW-DF2": {"apart": {"Co(tmeda)Cl2*": "Co to 2 Co and 2 Si; N to 1 Co; Cl to 1 Co (×2)", "Si*": "Si to 3 Co and 2 Si", "Co(tmeda)Cl*": "Co to 2 Co and 2 Si; N to 1 Co; Cl to 1 Co", "SiCl*": "Si to 2 Co and 3 Si; Cl to 1 Co"}, "along_the_path": {"before": {"eV_against_the_top_on_the_structures_mesh": -0.39, "parting_Co1–Cl26_Å": 2.46, "forming_Cl26–Si28_Å": 2.98, "bonded": "Co to 2 Co and 2 Si; N to 1 Co; Cl to 1 Co (×2); Si to 2 Co and 3 Si"}, "top": {"eV_against_the_top_on_the_structures_mesh": 0.0, "parting_Co1–Cl26_Å": 3.67, "forming_Cl26–Si28_Å": 2.16, "bonded": "Co to 2 Co and 2 Si; N to 1 Co; Cl to 1 Co; Si to 2 Co and 3 Si"}, "after": {"eV_against_the_top_on_the_structures_mesh": -0.11, "parting_Co1–Cl26_Å": 3.93, "forming_Cl26–Si28_Å": 2.09, "bonded": "Co to 2 Co and 2 Si; N to 1 Co; Cl to 1 Co; Si to 2 Co and 1 Si"}}, "at_the_top": {"bonds_to_the_slab_Å": {"Co1–Si(s)": [2.16, 2.26], "Co1–Co(s)": [2.49, 2.78], "N6–Co(s)": [2.21], "Cl27–Co(s)": [2.23], "Si28–Co(s)": [2.22, 2.32], "Si28–Si(s)": [2.59, 2.71, 2.82]}, "own_bonds_Å": {"C2–N6": 1.48, "N6–C7": 1.48, "N6–C11": 1.49, "C11–C14": 1.53, "Co1–N17": 2.12, "C14–N17": 1.49, "N17–C18": 1.48, "N17–C22": 1.49, "Co1–Cl27": 2.23, "Cl26–Si28": 2.16}, "bader_charge_e": -0.31, "bader_charges_e": {"Co1": 0.02, "C2": 0.29, "N6": -0.91, "C7": 0.28, "C11": 0.29, "C14": 0.28, "N17": -0.92, "C18": 0.28, "C22": 0.29, "Cl26": -0.74, "Cl27": -0.51, "Si28": 0.75}, "work_function_eV": {"clean": 4.79, "with_it": 3.97}, "d_band_centre_of_the_bonded_atoms_when_clean_eV": -1.17, "largest_move_of_a_slab_atom_Å": 0.22, "wavenumbers_cm-1": "20i 52 70 79 87 95 100 134 141 157 170 182 193 199 207 219 230 255 267 286 296 301 308 329 345 354 363 442 453 461 490 498 539 803 814 858 963 970 991 1000 1050 1054 1081 1089 1117 1129 1166 1172 1213 1220 1264 1293 1327 1374 1382 1391 1408 1413 1423 1424 1426 1430 1432 1446 1447 1449 1453 1461 2872 2879 2890 2890 2895 2907 2944 2976 2990 2998 3002 3029 3029 3032 3047 3075", "structure_Å": "Co1 0.00 0.00 1.33; C2 -0.18 5.00 2.68; H3 -0.14 5.15 3.78; H4 -0.44 5.95 2.20; H5 0.80 4.67 2.32; N6 -1.20 3.98 2.35; C7 -2.49 4.45 2.91; H8 -2.42 4.52 4.01; H9 -3.31 3.76 2.64; H10 -2.72 5.45 2.51; C11 -0.81 2.74 3.08; H12 -0.64 3.02 4.14; H13 0.16 2.41 2.67; C14 -1.84 1.62 2.99; H15 -2.41 1.68 2.05; H16 -2.57 1.70 3.83; N17 -1.23 0.26 3.05; C18 -2.34 -0.72 3.14; H19 -2.87 -0.61 4.10; H20 -1.94 -1.74 3.06; H21 -3.05 -0.55 2.32; C22 -0.44 0.12 4.30; H23 -1.10 0.30 5.17; H24 -0.03 -0.89 4.36; H25 0.39 0.84 4.32; Cl26 0.73 -3.15 3.06; Cl27 1.95 0.54 2.27; Si28 1.81 -3.83 1.32; Co(s) -1.75 0.00 -0.83; Si(s) 0.40 -0.96 -0.67; Si(s) -0.20 1.71 0.03; Co(s) 2.08 0.49 0.05; Co(s) -1.20 3.76 0.15; Co(s) 1.38 -3.13 -0.85; Si(s) 3.57 -4.10 -0.73; Si(s) 3.05 -1.63 0.05; Si(s) -0.23 -4.68 -0.04; Co(s) 2.00 -5.61 0.00"}}, "notes": ["Whatever has over nine atoms other than H is in a wider cell than the rest. Each energy is taken against its own cell's clean slab."], "notes_on_the_results": {"doubts": ["Co(tmeda)Cl2* has a moment, but r²SCAN+rVV10 would make the whole slab a magnet. So that method ran without spin, and its energy includes rev-vdW-DF2's change with spin, of -0.00 eV."]}, "run_times": ["a search for a fragment's poses with the learned potential PET-MAD (155 atoms): 836 s on 16 vCPUs (AMD EPYC).", "a search for a step's saddles with the learned potential PET-MAD, 2 runs (156 atoms): 2,282 to 4,901 s each on 16 vCPUs (AMD EPYC).", "rev-vdW-DF2 search for a saddle and its ends in our DFT code, with the learned potential PET-MAD choosing the steps, 3 runs (156 atoms): 1,503 to 4,784 s each on 16 vCPUs (AMD EPYC, Intel Xeon).", "rev-vdW-DF2 relaxation of a slab in our DFT code (128 atoms): 64 s on 16 vCPUs (AMD EPYC).", "rev-vdW-DF2 single point on a slab in our DFT code, with a search for lower electronic states, 3 runs (128 to 156 atoms): 55 to 1,913 s each on 16 vCPUs (AMD EPYC).", "r²SCAN+rVV10 single point on a slab in our DFT code, with a search for lower electronic states, 2 runs (128 to 156 atoms): 196 to 260 s each on 16 vCPUs (AMD EPYC).", "optB88-vdW single point on a slab in our DFT code, with a search for lower electronic states, 2 runs (128 to 156 atoms): 63 to 71 s each on 16 vCPUs (AMD EPYC).", "RPBE single point on a slab in our DFT code, with a search for lower electronic states, 2 runs (128 to 156 atoms): 44 to 50 s each on 16 vCPUs (AMD EPYC).", "searches for saddles and their ends with a learned potential, and not DFT (156 atoms): 36 s on one shared H100.", "rev-vdW-DF2 force constants of an adsorbate by finite differences in our DFT code, 5 runs (156 atoms): 944 to 2,323 s each on 16 vCPUs (AMD EPYC, Intel Xeon)."]}